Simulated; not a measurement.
{"formula": "Sr8MgPd2", "space_group": "C2/m", "property": "electric field gradients and quadrupole couplings", "method": {"name": "r²SCAN", "program": "our DFT code", "known_error": "In our tests on 74 crystals, 83 quadrupole couplings of various elements lay typically 10% from the measured ones, and within 25% four times in five, though small ones can be far off."}, "notes": ["The gradients are for atoms at rest. Vzz is the tensor's principal value of largest size. A coupling is the size of eQVzz/h, for the isotope's tabulated quadrupole moment Q (Stone, IAEA, INDC(NDS)-0833, 2021). A site's number counts its element's sites in the structure's order.", "The gradient at Pd is what is left of large parts that cancel. In our repeats of gradients over 0.3 × 10²¹ V/m² that passed our other checks, our DFT code's and VASP's sizes differed by over a quarter at 3 of 36 sites of Pd and 12 of 55 of Pt."], "caution": "Some of these results are doubtful; see the notes after them.", "values": {"sites": {"Sr1": {"Vzz_1e21_V_per_m2": -5.2, "asymmetry": 0.39, "isotope": "87Sr", "quadrupole_coupling_size_MHz": 38.3, "highest_NQR_line_MHz": 6.31}, "Sr2": {"Vzz_1e21_V_per_m2": 5.36, "asymmetry": 0.16, "isotope": "87Sr", "quadrupole_coupling_size_MHz": 39.5, "highest_NQR_line_MHz": 6.57}, "Sr3": {"Vzz_1e21_V_per_m2": 2.99, "asymmetry": 0.85, "isotope": "87Sr", "quadrupole_coupling_size_MHz": 22.0, "highest_NQR_line_MHz": 3.45}, "Mg": {"Vzz_1e21_V_per_m2": -0.93, "asymmetry": 0.1, "Vzz_axis": "at 90° to its shortest bond (to Sr)", "isotope": "25Mg", "quadrupole_coupling_size_MHz": 4.46, "highest_NQR_line_MHz": 1.34}, "Pd": {"Vzz_1e21_V_per_m2": -2.44, "asymmetry": 0.24, "isotope": "105Pd", "quadrupole_coupling_size_MHz": 39.0, "highest_NQR_line_MHz": 11.6}}}, "structure": {"cell": {"a": 9.853, "b": 14.545, "c": 6.321, "beta": 102.47}, "sites": [["Sr", "4g", 0, 0.2494, 0], ["Sr", "4i", 0.3827, 0, 0.2099], ["Sr", "8j", 0.1959, 0.1344, 0.5841], ["Mg", "2a", 0, 0, 0], ["Pd", "4h", 0, 0.3137, 0.5]], "relaxed_in": "r²SCAN", "starting_structure": "a calculated one from the Alexandria database"}, "ground_state": {"method": "r²SCAN", "program": "our DFT code", "energy_above_hull_meV_per_atom": 81, "magnetic_order": "none"}, "repeats": [{"of": "a calculation of field gradients", "report": ["Electric field gradients at Mg, by VASP in r²SCAN, for the crystal at rest. Vzz is the tensor's principal value of largest size, in 10²¹ V/m², and η its asymmetry. C_Q is the size of eQVzz/h, for ²⁵Mg, which has spin 5/2 and Q = +199 mb. Every atom is held where it was in our DFT code's calculation of the field gradients.", "Mg: Vzz = −1.01 at 90° to its shortest bond (to Sr) and η = 0.06, so ²⁵Mg has C_Q = 4.85 MHz and its highest NQR line at 1.45 MHz.", "Vzz at other sites: Sr1 −5.48, Sr2 +5.62, Sr3 +3.14 (with η = 0.85, so of unsure sign), Pd −2.24.", "In our tests in r²SCAN, gradients of over 10²¹ V/m² differed between the two codes by 2.5% in the median, and by 14% or more at one site in ten.", "The number of sites follows from the structure, which the repeat holds, so it isn't checked."]}], "notes_on_the_results": {"notes": ["At Sr1, Sr2, Sr3 and Pd, a coarser mesh of k-points may change the gradient by up to a quarter, or by 0.04 × 10²¹ V/m² where it is small.", "Where the asymmetry is near 1, Vzz's sign and axis say little."]}, "run_times": {"this_property": ["Our DFT code, r²SCAN single point with electric field gradients, 2 runs (11 atoms): 12 s (200 k-points) and 27 s (480 k-points) on 16 vCPUs (AMD EPYC)."]}}